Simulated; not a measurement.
{"formula": "Cs2Hg6S7", "space_group": "P4_2nm", "property": "band gap", "method": {"name": "HSE06, without phonons or spin–orbit coupling, but for the values that name the coupling", "program": "dft", "known_error": "In our tests on 150 semiconductors to which it gave 1 to 4 eV, HSE06 missed the measured gap by 0.3 eV on average, and was up to about 1 eV too narrow in ionic ones."}, "notes": ["The change that spin–orbit coupling makes to the gap is from HSE06 made self-consistent with it."], "structure": {"cell": {"a": 14.006, "c": 4.173}, "sites": [["Cs", "4c", 0.1694, 0.1694, 0], ["Hg", "4c", 0.4014, 0.4014, 0.1083], ["Hg", "8d", 0.0749, 0.652, 0.0085], ["S", "2a", 0, 0, 0.284], ["S", "4c", 0.3163, 0.3163, 0.5061], ["S", "8d", 0.0205, 0.3062, 0.5077]], "relaxed_in": "r²SCAN+rVV10", "starting_structure": "a measured one from the Crystallography Open Database"}, "values": {"band_gap_eV": 1.53, "gap_type": "direct", "valence_top_at": "Γ", "conduction_bottom_at": "Γ", "least_direct_gap_eV": 1.53, "band_gap_with_spin_orbit_eV": 1.52, "least_direct_gap_with_spin_orbit_eV": 1.52}, "measured": ["Measured: band gap 1.63 eV (single crystal, direct, undoped).", "Measured: band gap 1.64 eV (direct).", "Measured: band gap 1.61 eV."], "ground_state": {"method": "r²SCAN+rVV10", "program": "dft", "energy_above_hull_meV_per_atom": 5, "band_gap_eV": 0.97, "band_gap_with_spin_orbit_eV": 0.96, "magnetic_order": "none"}, "run_times": {"this_property": ["HSE06 single point with band energies (30 atoms, 12 k-points, bands at 1 k-point): 59 s on 32 vCPUs (Intel Xeon).", "HSE06 single point with band energies (30 atoms, 4 k-points, bands at 1 k-point): 30 s on 16 vCPUs (AMD EPYC).", "HSE06+SOC single point with band energies (30 atoms, 4 k-points, bands at 1 k-point): 82 s on 32 vCPUs (AMD EPYC).", "Together these used 83 vCPU-minutes."]}}